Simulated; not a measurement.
{"formula": "LaIr2Zn4", "space_group": "P4_2/mnm", "property": "relaxed structure and formation energy", "method": {"name": "r²SCAN", "program": "our DFT code", "known_error": "On alloys and other crystals with few anions or none in our tests, it missed measured formation enthalpies by 0.05 eV per atom and volumes by 1.5% on average. Its competing phases and elements may have used any of our builds. Put on one zero, their energies agreed within 0.13 meV per atom in nine of ten, but about one magnetic run in fifty ended in another state."}, "notes": ["A learned potential took the relaxation's first steps, and DFT finished it. No distortion of lower symmetry was looked for, except any that an order of spins or orbitals brings, so the crystal may be unstable against one.", "The values with spin–orbit coupling rest on a further run, with no atom moved. All the others leave it out. In our tests on six compounds, our DFT code and VASP differed by 0.01 eV per atom on average in the coupling's effect on the formation energy.", "The hull is built from a list of measured and predicted phases of these elements, in the same method. Most of those were relaxed by a learned potential and then loosely by DFT, which in a few left the potential's cell as it was.", "In our tests the cohesive energies of 22 transition metals missed by 0.4 eV per atom on average, and a compound carries its elements' errors in proportion.", "The states at the Fermi level are averaged over about 0.1 eV.", "The formation energy is relative to double hcp La, fcc Ir and hcp Zn.", "Our list of phases has no other structure of this formula, so none was compared."], "structure": {"cell": {"a": 7.722, "c": 4.035}, "sites": [["La", "2a", 0, 0, 0], ["Ir", "4f", 0.2891, 0.2891, 0], ["Zn", "8i", 0.1493, 0.5917, 0]], "relaxed_in": "r²SCAN", "before_relaxation": {"source": "a calculated one from the Alexandria database", "space_group": "P4_2/mnm", "cell": {"a": 7.797, "c": 4.094}, "sites": [["La", "2a", 0, 0, 0], ["Ir", "4f", 0.2869, 0.2869, 0], ["Zn", "8i", 0.1534, 0.5906, 0]]}}, "values": {"formation_energy_eV_per_atom": -0.478, "energy_above_hull_meV_per_atom": 31, "cohesive_energy_eV_per_atom": 3.92, "band_gap_eV": 0.0, "states_at_fermi_level_per_eV_per_atom": 0.34, "unenhanced_sommerfeld_coefficient_mJ_per_K2_per_mol_of_atoms": 0.8, "density_g_per_cm3": 10.83, "volume_Å3_per_atom": 17.19, "magnetic_order": "none", "formation_energy_with_spin_orbit_eV_per_atom": -0.461, "band_gap_with_spin_orbit_eV": 0.0, "states_at_fermi_level_with_spin_orbit_per_eV_per_atom": 0.35, "dimensions_of_bonding": 3, "is_polar": false, "nearest_neighbours_Å": {"Ir–Zn": 2.57, "La–Ir": 3.06}, "neighbours": {"La": "6 Ir (4 at 3.06 and 2 at 3.16 Å), 12 Zn (4 at 3.36 and 8 at 3.45 Å) and 2 La at 4.04 Å", "Ir": "6 Zn at 2.57 Å and 3 La (2 at 3.06 and 1 at 3.16 Å)", "Zn": "3 Ir at 2.57 Å, 6 Zn (1 at 2.71, 4 at 2.78 and 1 at 2.83 Å) and 3 La (1 at 3.36 and 2 at 3.45 Å)"}, "lowest_mixture_of_other_formulas": [{"formula": "LaIr2Zn3", "space_group": "P6/mmm", "share_of_atoms": 0.714, "formation_energy_eV_per_atom": -0.569, "structure_is_from": "Alexandria"}, {"formula": "LaIr2Zn9", "space_group": "I4_1/amd", "share_of_atoms": 0.286, "formation_energy_eV_per_atom": -0.358, "structure_is_from": "Alexandria"}], "energy_above_that_mixture_meV_per_atom": 31}, "notes_on_the_results": {"notes": ["The relaxed crystal is itself among the listed phases, one from Alexandria.", "No lower state came from starting with parallel spins."]}, "run_times": {"relaxation_and_ground_state": ["The learned potential PET-MAD, first guess at the structure, which DFT may not use (14 atoms): 16 s on 4 vCPUs (Intel Xeon).", "Our DFT code, r²SCAN single point, 5 runs (14 atoms): from 12 s (160 k-points, light settings) to 25 s (384 k-points) on 4 vCPUs (AMD EPYC), summing to 95 s.", "Our DFT code, r²SCAN relaxation (14 atoms, 160 k-points, 7 steps): 12 s on 16 vCPUs (AMD EPYC).", "Our DFT code, r²SCAN single point with band energies (14 atoms, 180 k-points, bands at 109 k-points): 12 s on 16 vCPUs (AMD EPYC).", "Our DFT code, r²SCAN single point with density of states (14 atoms, 108 k-points, 864-point k-mesh for the density of states): 12 s on 16 vCPUs (AMD EPYC).", "Our DFT code, r²SCAN+SOC single point with density of states (14 atoms, 108 k-points, 864-point k-mesh for the density of states): 43 s on 16 vCPUs (AMD EPYC).", "Together these used 28 vCPU-minutes."]}}